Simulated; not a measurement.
{"formula": "CeMn2Ge4O12", "space_group": "P4/nbm", "property": "band gap", "method": {"name": "HSE06, without phonons or spin–orbit coupling", "program": "dft", "known_error": "In our tests on eight chalcogenides of divalent manganese, HSE06 missed the measured gap by 0.3 eV on average, and was about 1 eV too narrow in the one oxide."}, "notes": ["Whether the gap is direct is judged in the zone of the magnetic cell, which is twice as large as the crystal's primitive cell and folds its bands.", "The remaining notes are on the crystal's structure and ground state.", "r²SCAN+U can choose the wrong magnetic order, or give one to a crystal that really has none."], "structure": {"origin_choice": 2, "cell": {"a": 9.876, "c": 4.912}, "sites": [["Ce", "2a", 0.25, 0.25, 0], ["Mn", "4e", 0, 0, 0], ["Ge", "8l", 0.5245, 0.25, 0.5], ["O", "8m", 0.1303, 0.8697, 0.3279], ["O", "16n", 0.0633, 0.1658, 0.2451]], "relaxed_in": "r²SCAN+U (U = 1 eV on Ce and 1.7 eV on Mn)", "starting_structure": "a calculated one from the Materials Project"}, "values": {"band_gap_eV": 1.75, "gap_type": "direct", "least_direct_gap_eV": 1.75, "sizes_of_the_largest_moments_within_atomic_spheres_μB": {"Mn": 4.23}}, "ground_state": {"method": "r²SCAN+U", "program": "dft", "energy_above_hull_meV_per_atom": 0, "band_gap_eV": 0.63, "magnetic_order": "antiferromagnetic"}, "run_times": {"this_property": ["HSE06 single point with band energies (76 atoms, 4 k-points, bands at 1 k-point, spin-polarised): 12 min on 32 vCPUs (AMD EPYC)."]}}